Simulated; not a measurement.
{"material": "amorphous Ta₆₇Zr₃₃ oxide", "family": "optical oxide films and glasses", "design": {"base": "Ta", "second": "Zr", "second_percent": 33, "third": null, "third_percent": 0, "fourth": null, "fourth_percent": 0}, "nominal_atomic_percent": {"O": 70.01, "Ta": 20.09, "Zr": 9.9}, "method": "One cell of this glass, which learned potentials quenched from the melt and DFT then relaxed. One cell's values scatter about the glass's. Springs kept the hot anions from pairing. So fast a quench leaves more disorder than a real glass has, and the composition may really crystallise or unmix. VASP then calculated the cells in r²SCAN+rVV10 at one k-point, without spin. A cell counts as relaxed if no force is over 0.15 eV/Å. A learned potential proposes how the ions follow a strain or a field, and directions in which it slides are pinned. That can leave one cell's modulus a fifth too high. The moduli are Voigt's averages, an upper bound. Neighbours are counted within 1.32 times the cation's usual distance to its three nearest anions, and their means are over the cations. The mean bond length averages each kind of bond's median. The formation energy is from the elements' crystals and molecules, whose runs had their own cutoff and k-meshes, with no correction. The electrons' responses are plain r²SCAN's. The spectrum is of independent electrons on a finer mesh, with the empty bands raised by HSE06's shift. Tauc's line is fitted where α is 30,000 to 200,000 per cm, and no gap is given where it ends well below the cells' lowest transitions. The index is at 633 nm, from ε∞ in a finite field, with that spectrum's dispersion.", "check_against_measurements": {"summary": "Against measurements on dense films and bulk glasses of oxides and oxynitrides, this method's mean error, and its root-mean-square error in a change, were: density 1% low and 5% (45 cases); Young's modulus 18% low and 21% (29 cases); index 1% high and 3% (34 cases); dielectric constant κ 3% low and 37% (76 cases); Tauc gap 13% low and 23% (31 cases, and 1 with no value). Over amorphous materials of all sorts, they were 1% high and 2% for 50 bond lengths, and 1% high and 13% for 53 coordination numbers. No formation energy or thermal conductivity was compared.", "properties": {"density": {"bar": "met", "least_change_taken_as_resolved": "12%"}, "Young's modulus": {"bar": "missed, with an error in a change of 21% (23% among films), against a bar of 11% and 64% for predicting no change", "least_change_taken_as_resolved": "26%"}, "refractive index": {"bar": "missed, with an error in a change of 4.1% among films, against a bar of 3.5% and 19% for predicting no change", "least_change_taken_as_resolved": "7%"}, "dielectric constant κ": {"bar": "missed, with an error in a change of 37% (45% among films), against a bar of 15% and 90% for predicting no change", "least_change_taken_as_resolved": "57%"}, "Tauc gap": {"bar": "missed, with an error in a change of 23%, against a bar of 9% and 39% for predicting no change", "least_change_taken_as_resolved": "26%"}, "mean bond length": {"bar": "missed, with an error in a change of 2.7% among films, against a bar of 2% and 22% for predicting no change", "least_change_taken_as_resolved": "4%"}, "mean coordination number": {"bar": "missed, with an error in a change of 13% (15% among films), against a bar of 10% and 69% for predicting no change", "least_change_taken_as_resolved": "17%"}}}, "known_limit": "In the comparison with measurements, five of nine films with much La or Zr had a calculated κ of 1.6 to 1.8 times the measured one, though two of LaLuO₃ had a third too little. So a rise in κ that comes from adding either may not be real.", "atoms_in_the_cell": {"O": 70, "Ta": 20, "Zr": 10}, "density_g_per_cm3": 7.178, "youngs_modulus_gpa": 121.604, "mean_coordination": 6.033, "mean_bond_length_angstrom": 2.038, "formation_energy_ev_per_atom": -3.231, "static_dielectric_constant": 21.357, "refractive_index": 2.155, "tauc_gap_ev": 4.853, "bulk_modulus_gpa": 95.715, "shear_modulus_gpa": 47.197, "electronic_dielectric_constant": 4.462, "hse06_gap_between_levels_at_gamma_ev": 4.804, "failures": [], "structure_from_the_learned_potential": {"cubic_cell_side_angstrom": 11.177, "positions_angstrom": {"O": [[3.644, 8.085, 6.644], [7.66, 9.96, 2.386], [0.404, 4.277, 10.336], [3.473, 4.258, 5.426], [10.866, 9.259, 6.596], [9.503, 4.752, 9.122], [3.82, 10.722, 2.102], [2.581, 9.211, 0.579], [5.865, 6.947, 0.835], [1.098, 7.134, 6.318], [2.413, 8.966, 4.268], [9.432, 9.851, 8.766], [7.156, 4.445, 5.175], [5.179, 8.73, 2.65], [1.216, 2.638, 8.752], [9.074, 0.657, 1.1], [1.779, 7.046, 1.812], [9.426, 4.028, 4.369], [3.931, 6.474, 2.857], [5.904, 9.502, 0.155], [1.303, 0.749, 0.876], [8.442, 6.241, 6.794], [0.831, 5.473, 4.168], [9.634, 7.626, 4.913], [11.035, 2.11, 3.053], [10.652, 5.202, 6.497], [1.65, 0.133, 6.012], [7.946, 2.985, 1.867], [10.486, 9.789, 0.212], [5.872, 1.777, 6.135], [6.291, 0.838, 0.749], [4.448, 4.641, 1.012], [7.286, 4.183, 7.78], [9.895, 7.345, 8.402], [2.185, 5.166, 7.915], [2.915, 1.75, 4.027], [2.352, 10.015, 7.98], [6.012, 7.348, 5.086], [8.067, 0.452, 6.998], [10.36, 9.514, 2.878], [6.63, 5.015, 2.442], [6.015, 5.847, 9.856], [3.691, 3.188, 9.649], [5.76, 1.234, 8.943], [1.164, 0.017, 3.291], [5.736, 10.103, 6.3], [0.959, 8.679, 9.594], [3.169, 0.252, 9.856], [4.198, 8.414, 9.612], [11.021, 0.762, 8.117], [10.392, 6.91, 10.992], [7.824, 1.695, 4.354], [8.46, 1.712, 9.496], [6.324, 7.686, 8.141], [2.543, 5.561, 10.865], [9.665, 3.019, 11.105], [8.137, 9.959, 5.023], [0.838, 3.088, 5.279], [3.732, 2.086, 1.144], [10.291, 4.911, 1.888], [7.921, 7.432, 2.833], [1.697, 4.033, 2.217], [7.903, 7.837, 10.107], [5.799, 0.06, 3.737], [9.35, 2.859, 7.193], [5.428, 2.904, 3.761], [10.294, 0.548, 5.413], [3.373, 1.907, 6.861], [6.374, 3.154, 10.834], [8.127, 5.314, 11.157]], "Ta": [[2.728, 9.483, 9.945], [7.239, 3.352, 3.615], [9.841, 10.831, 7.212], [10.007, 5.09, 0.028], [4.157, 2.566, 5.238], [5.968, 10.41, 1.904], [6.189, 4.93, 0.457], [6.856, 0.243, 5.246], [2.179, 4.283, 9.509], [8.768, 4.42, 6.246], [6.033, 7.907, 10.335], [8.836, 8.835, 3.632], [10.352, 7.18, 6.583], [10.317, 8.587, 10.01], [8.037, 1.928, 0.305], [5.457, 8.287, 6.578], [11.122, 4.035, 3.325], [2.681, 0.988, 2.149], [0.678, 1.208, 4.723], [2.738, 5.46, 1.604]], "Zr": [[10.829, 11.111, 1.705], [7.904, 6.026, 8.835], [1.565, 4.969, 5.944], [2.117, 0.893, 7.973], [7.133, 2.117, 7.932], [1.887, 9.081, 6.165], [4.717, 1.727, 10.536], [6.005, 6.874, 3.084], [10.294, 2.827, 9.089], [3.075, 8.467, 2.504]]}}, "structure_relaxed_by_dft": {"cubic_cell_side_angstrom": 10.935, "positions_angstrom": {"O": [[3.732, 7.682, 6.291], [6.961, 10.1, 3.303], [1.06, 4.41, 10.654], [3.51, 4.112, 5.192], [10.621, 8.926, 6.384], [9.824, 4.538, 8.945], [3.79, 0.588, 1.496], [2.342, 9.18, 0.778], [5.683, 6.734, 0.876], [1.099, 6.802, 6.375], [1.883, 8.42, 4.14], [9.071, 9.651, 8.409], [6.929, 4.262, 5.216], [4.542, 8.796, 2.711], [1.266, 2.457, 8.8], [8.724, 0.88, 1.61], [1.664, 6.503, 1.393], [9.159, 3.848, 4.214], [3.774, 6.217, 2.617], [5.76, 9.354, 0.496], [0.923, 0.911, 0.544], [8.247, 6.048, 6.685], [0.943, 5.384, 4.01], [9.338, 7.241, 4.69], [0.139, 2.012, 2.789], [10.425, 4.999, 6.242], [1.729, 10.775, 5.763], [7.522, 3.309, 1.554], [9.838, 9.812, 0.176], [5.712, 1.796, 6.084], [6.23, 0.901, 0.927], [4.686, 4.196, 1.193], [7.308, 4.032, 7.837], [9.632, 7.15, 8.274], [2.247, 4.808, 7.751], [2.754, 1.782, 3.732], [2.485, 9.651, 7.828], [6.302, 7.452, 4.9], [7.749, 0.599, 6.823], [9.931, 9.332, 2.904], [6.683, 5.215, 2.6], [6.015, 5.75, 9.74], [4.114, 2.895, 8.942], [5.589, 0.712, 9.011], [1.295, 10.889, 2.946], [5.548, 9.926, 6.188], [0.771, 8.708, 9.481], [2.98, 0.24, 9.71], [4.077, 8.21, 9.626], [10.868, 0.612, 7.764], [10.257, 6.846, 10.811], [7.587, 1.657, 4.134], [8.295, 1.442, 9.315], [6.292, 7.619, 8.11], [3.292, 5.366, 10.354], [9.638, 2.851, 10.854], [8.163, 9.69, 5.393], [0.805, 2.969, 5.08], [2.907, 2.672, 0.243], [10.111, 4.717, 1.846], [7.518, 7.726, 2.441], [1.816, 3.678, 2.226], [7.833, 7.842, 10.105], [5.041, 0.486, 3.958], [9.276, 2.649, 6.997], [5.327, 3.001, 3.513], [10.172, 0.509, 5.113], [3.085, 1.82, 6.494], [6.368, 2.978, 10.33], [8.183, 5.178, 10.763]], "Ta": [[2.553, 9.298, 9.846], [7.122, 3.437, 3.521], [9.477, 10.539, 6.819], [10.19, 4.98, 10.886], [4.134, 2.354, 4.95], [5.385, 10.491, 2.152], [6.343, 4.778, 0.565], [6.716, 0.244, 5.073], [2.572, 3.905, 9.317], [8.604, 4.2, 6.18], [5.91, 7.846, 10.258], [8.477, 8.627, 3.726], [10.087, 6.957, 6.436], [9.796, 8.478, 9.842], [7.938, 1.898, 0.275], [5.501, 8.118, 6.46], [10.92, 3.943, 3.335], [2.113, 1.69, 1.742], [0.921, 1.031, 4.534], [2.83, 5.039, 1.241]], "Zr": [[10.465, 10.908, 1.722], [7.827, 5.856, 8.759], [1.687, 4.765, 5.821], [2.07, 0.744, 7.783], [6.654, 1.991, 8.02], [1.887, 8.675, 6.079], [4.63, 1.569, 10.527], [5.717, 6.944, 2.985], [10.129, 2.487, 8.842], [2.573, 7.996, 2.4]]}}, "run_times": ["melt and quench on the learned potential PET-MAD-S 1.6 (with VASP's single points, to correct its pressure), 6 runs (97 to 100 atoms): 3,324 to 7,457 s each on 4 vCPUs (AMD EPYC, Intel Xeon).", "r²SCAN+rVV10 relaxation in VASP, 6 runs (97 to 100 atoms): 479 to 2,809 s each on 16 vCPUs (AMD EPYC, Intel Xeon).", "r²SCAN response to a field in VASP, 4 runs (100 atoms): 1,659 to 3,192 s each on 16 vCPUs (AMD EPYC).", "r²SCAN+rVV10 force constants in VASP, 4 runs (100 atoms): 676 to 943 s each on 16 vCPUs (AMD EPYC).", "r²SCAN+rVV10 elastic constants in VASP, 6 runs (97 to 100 atoms): 937 to 1,542 s each on 16 vCPUs (AMD EPYC, Intel Xeon).", "HSE06 levels in VASP, 4 runs (100 atoms): 219 to 404 s each on 16 vCPUs (AMD EPYC).", "r²SCAN optical spectrum in VASP, 4 runs (100 atoms): 920 to 1,114 s each on 16 vCPUs (AMD EPYC)."]}